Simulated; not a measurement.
{"formula": "C17H13F3O2S", "space_group": "P-1", "property": "spin–orbit splittings at the band edges", "method": {"name": "r²SCAN with spin–orbit coupling", "program": "dft", "known_error": "In our tests on 11 semiconductors with no atom heavier than tellurium, r²SCAN's split-off energies were typically 5% under the measured ones (in Carrier and Wei, arXiv:cond-mat/0403409), while its gaps are usually too narrow, and its spin splittings have had only one test against measurement (Sakano et al., arXiv:1205.3005)."}, "notes": ["The bands, and so the gap, were made self-consistent with spin–orbit coupling, with no atom moved.", "The crystal has an inversion, which with time reversal keeps every level twofold, so no band's spins are split.", "Coordinates of k are in the reciprocal axes of the conventional cell.", "The remaining notes are on the crystal's structure and ground state.", "In a crystal of molecules, the gap in r²SCAN+rVV10 was typically 35 to 45% narrower than by G₀W₀ in our tests."], "structure": {"cell": {"a": 6.083, "b": 9.747, "c": 13.046, "alpha": 76.27, "beta": 86.35, "gamma": 88.94}, "sites": [["C", "2i", 0.004, 0.2298, 0.4447], ["C", "2i", 0.0123, 0.0342, 0.8406], ["C", "2i", 0.0225, 0.2195, 0.1302], ["C", "2i", 0.0601, 0.7483, 0.3743], ["C", "2i", 0.0634, 0.2863, 0.528], ["C", "2i", 0.0896, 0.8272, 0.1611], ["C", "2i", 0.1115, 0.0894, 0.1241], ["C", "2i", 0.1755, 0.8588, 0.5438], ["C", "2i", 0.1932, 0.7691, 0.8288], ["C", "2i", 0.2302, 0.0228, 0.8021], ["C", "2i", 0.2391, 0.807, 0.0858], ["C", "2i", 0.2432, 0.836, 0.3646], ["C", "2i", 0.2522, 0.3826, 0.5123], ["C", "2i", 0.2852, 0.6302, 0.8167], ["C", "2i", 0.2998, 0.8906, 0.4479], ["C", "2i", 0.3189, 0.8923, 0.7971], ["C", "2i", 0.3716, 0.6755, 0.0935], ["H", "2i", 0.1014, 0.2575, 0.3703], ["H", "2i", 0.1224, 0.3138, 0.1038], ["H", "2i", 0.2175, 0.9022, 0.609], ["H", "2i", 0.2315, 0.6052, 0.7447], ["H", "2i", 0.2729, 0.8887, 0.0143], ["H", "2i", 0.2809, 0.0829, 0.0945], ["H", "2i", 0.2294, 0.5443, 0.8827], ["H", "2i", 0.3275, 0.1182, 0.7756], ["H", "2i", 0.3418, 0.8608, 0.2906], ["H", "2i", 0.4432, 0.9582, 0.4372], ["H", "2i", 0.4647, 0.6311, 0.8108], ["H", "2i", 0.4883, 0.885, 0.767], ["H", "2i", 0.5082, 0.4509, 0.4252], ["O", "2i", 0.2844, 0.4546, 0.5761], ["O", "2i", 0.3803, 0.3853, 0.427], ["S", "2i", 0.0058, 0.3165, 0.7357], ["F", "2i", 0.2524, 0.5618, 0.0876], ["F", "2i", 0.476, 0.6385, 0.1843], ["F", "2i", 0.4701, 0.3071, 0.986]], "relaxed_in": "r²SCAN+rVV10", "starting_structure": "a measured one from the Crystallography Open Database"}, "values": {"r²SCAN_gap_without_the_coupling_eV": 2.75, "r²SCAN_gap_with_the_coupling_eV": 2.75, "valence_top_at": "Γ", "conduction_bottom_at": "zone-boundary point k = (0.5, 0.5, 0)", "valence_spin_splitting_meV": 0, "valence_spin_splitting_coefficient_α_eV_Å": 0, "conduction_spin_splitting_meV": 0, "conduction_spin_splitting_coefficient_α_eV_Å": 0}, "ground_state": {"method": "r²SCAN+rVV10", "program": "dft", "energy_above_hull_meV_per_atom": 220, "magnetic_order": "none"}, "notes_on_the_results": {"notes": ["Without the coupling, neither edge is a threefold level that lies clear of the other bands, so no split-off energy is given.", "The remaining notes are on the crystal's structure and ground state.", "Its volume ends 6% smaller than in the measured structure from which it began. The calculation leaves out thermal and zero-point expansion."]}, "run_times": {"this_property": ["r²SCAN single point, 2 runs (72 atoms): 13 s (18 k-points) and 50 s (64 k-points) on 16 vCPUs (Intel Xeon).", "r²SCAN single point with band energies, 3 runs (72 atoms, 18 k-points): from 17 s (bands at 30 k-points) to 72 s (bands at 85 k-points) on 16 vCPUs, summing to 2.4 min.", "r²SCAN+SOC single point with band energies (72 atoms, 18 k-points, with a search for the band edges over many further k-points): 37 s on 16 vCPUs (Intel Xeon).", "Together these used 65 vCPU-minutes."]}}